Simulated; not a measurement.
{"formula": "Cs3Ir2H9", "space_group": "P6_3/mmc", "property": "spin–orbit splittings at the band edges", "method": {"name": "r²SCAN with spin–orbit coupling", "program": "dft", "known_error": "In our tests on 11 semiconductors with no atom heavier than tellurium, r²SCAN's split-off energies were typically 5% under the measured ones (in Carrier and Wei, arXiv:cond-mat/0403409), while its gaps are usually too narrow, and its spin splittings have had only one test against measurement (Sakano et al., arXiv:1205.3005)."}, "notes": ["The bands, and so the gap, were made self-consistent with spin–orbit coupling, with no atom moved.", "The crystal has an inversion, which with time reversal keeps every level twofold, so no band's spins are split.", "Coordinates of k are in the reciprocal axes of the conventional cell.", "The remaining notes are on the crystal's structure and ground state.", "The gap in r²SCAN is typically 20 to 30% too narrow, by our tests."], "structure": {"cell": {"a": 6.289, "c": 15.42}, "sites": [["Cs", "2b", 0, 0, 0.25], ["Cs", "4f", "1/3", "2/3", 0.0879], ["Ir", "4f", "1/3", "2/3", 0.6681], ["H", "6h", 0.5419, 0.0838, 0.25], ["H", "12k", 0.2215, 0.443, 0.5998]], "relaxed_in": "r²SCAN", "starting_structure": "a calculated one from the Alexandria database"}, "values": {"r²SCAN_gap_without_the_coupling_eV": 2.6, "r²SCAN_gap_with_the_coupling_eV": 2.56, "valence_top_at": "Γ", "conduction_bottom_at": "near k = (0.37, 0, 0)", "valence_spin_splitting_meV": 0, "valence_spin_splitting_coefficient_α_eV_Å": 0, "conduction_spin_splitting_meV": 0, "conduction_spin_splitting_coefficient_α_eV_Å": 0}, "ground_state": {"method": "r²SCAN", "program": "dft", "energy_above_hull_meV_per_atom": 0, "magnetic_order": "none"}, "notes_on_the_results": {"notes": ["Without the coupling, neither edge is a threefold level that lies clear of the other bands, so no split-off energy is given."]}, "run_times": {"this_property": ["r²SCAN+SOC single point with band energies (28 atoms, 32 k-points, with a search for the band edges over many further k-points): 16 s on 16 vCPUs (AMD EPYC)."]}}